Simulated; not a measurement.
{"formula": "Y6ZnS4", "space_group": "Cmcm", "property": "band gap", "method": {"name": "HSE06, without phonons or spin–orbit coupling", "program": "dft", "known_error": "In our tests HSE06 closed several narrow gaps, of up to 0.3 eV, and an optical one of 0.75 eV. A zero can also be false where the real crystal has a lower symmetry."}, "notes": ["The calculation keeps the crystal's symmetry, so it could miss a gap that needs orbitals or charges to order, or atoms to pair."], "structure": {"cell": {"a": 3.911, "b": 12.909, "c": 20.039}, "sites": [["Y", "4a", 0, 0, 0], ["Y", "4c", 0, 0.1654, 0.25], ["Y", "8f", 0, 0.2726, 0.5863], ["Y", "8f", 0, 0.4543, 0.1627], ["Zn", "4c", 0, 0.8387, 0.25], ["S", "8f", 0, 0.0905, 0.1225], ["S", "8f", 0, 0.3617, 0.0396]], "relaxed_in": "r²SCAN", "starting_structure": "a calculated one from the Alexandria database"}, "values": {"band_gap_eV": 0.0}, "ground_state": {"method": "r²SCAN", "program": "dft", "energy_above_hull_meV_per_atom": 0, "band_gap_eV": 0.0, "magnetic_order": "none"}, "run_times": {"this_property": ["HSE06 single point with band energies (22 atoms, 40 k-points, bands at 10 k-points): 36 s on 32 vCPUs (AMD EPYC)."]}}